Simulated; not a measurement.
{"material": "Pm-3n V₃Sb(100) on Fm-3m NbC(100)", "family": "joints between two conductors", "design": {"substrate": "NbC", "film": "V3Sb", "fit": 1}, "method": "One abrupt interface between two stoichiometric slabs in vacuum, at 0 K, with the film strained to the substrate. Indices are on the axes of each space group's standard setting. Each crystal was relaxed beforehand in r²SCAN+rVV10 in VASP. The learned potential PET-MAD ranked its faces and endings, and with D3 chose the arrangement, and but for magnetic metals and some other magnets set the film's thinning and inner displacements and each slab's far face, which DFT holds as they are. r²SCAN+rVV10 in our DFT code (PAW, 480 eV, dipole correction) relaxed up to 6 Å on each side of the interface, and the same atoms of each slab alone, for up to three pairs of endings. The values are those of the pair with the highest work of separation less the cost of its two cuts, which is the potential's less what the bare slabs gain in DFT.", "check_against_measurements": {"summary": "The works were compared with published values for 30 pairs. The 6 pairs of solid elements, whose values rest on estimated surface energies, were 0.27 J/m² off (root mean square), but the 24 of a metal on a carbide, nitride or boride, mostly measured as liquid drops and then raised by 28% (the median by which the solid metals' calculated surface energies exceed their liquids' measured surface tensions), were 1.3 J/m² too high on average, and their differences hardly beat predicting none (1.15 against 1.26 J/m²). The work functions of 41 faces, nearly all of elements, were 0.31 eV off, and 0.11 eV too low on average. Works between other compounds, and the distance, are unchecked. About a fifth of the library was added after this comparison: most of its magnets, ordered alloys and semimetals, every crystal of over 24 atoms, and those with Pr, Nd or a noble gas.", "properties": {"work of separation": {"bar": "missed, with an error in a change of 1.18 J/m², against a bar of 0.45 and 1.44 for predicting no change", "least_change_taken_as_resolved": "1.45 J/m²"}, "contact potential": {"bar": "missed, with an error in a change of 0.41 eV, against a bar of 0.30 and 0.82 for predicting no change", "least_change_taken_as_resolved": "0.45 eV"}}}, "warnings": ["Nothing tests how far the two crystals would react in time, or whether this interface could be grown. Other faces, endings or oxygen contents can give very different values."], "substrate": {"formula": "NbC", "space_group": "Fm-3m", "lattice_lengths_A": [4.475, 4.475, 4.475], "face": "(100)", "cells_in_the_ending": 1, "outer_planes_before_relaxing": "NbC, NbC at 2.2 Å", "on_the_relaxed_bare_face": "each element's outermost atom lies at a depth of 0.0 Å for C and 0.2 Å for Nb", "bare_work_function_eV": 3.64}, "film": {"formula": "V3Sb", "space_group": "Pm-3n", "lattice_lengths_A": [4.899, 4.899, 4.899], "face": "(100)", "cells_in_the_ending": 1, "outer_planes_before_relaxing": "V, V₂Sb at 1.2 Å, V at 2.4 Å", "on_the_relaxed_bare_face": "each element's outermost atom lies at a depth of 0.0 Å for V and 0.9 Å for Sb", "note": "The lattice lengths are the unstrained crystal's, and the bare levels the strained film's.", "bare_work_function_eV": 3.54}, "fit": "2 cells of V₃Sb(100) on 5 of NbC(100), with [01-1] along [01-3], in 50.1 Å² and 100 atoms; the film is strained by +2.1% and +2.1% in the plane and −0.9% along its normal", "values": {"work_of_separation_J_per_m2": 2.86, "shortest_distance_across_A": 1.94, "contact_potential_eV": -0.11}, "standard_errors": {}, "definitions": {"work_of_separation_J_per_m2": "The energy to part the interface into two relaxed slabs, with the film still strained.", "shortest_distance_across_A": "The shortest distance between an atom of the substrate and one of the film.", "contact_potential_eV": "The film's work function less the substrate's, on the bare faces that join."}, "search": ["the learned potential PET-MAD, with D3's dispersion, relaxed 32 placings of 2 pairs of endings, and has a work of separation of 3.22 J/m² for this one", "NbC ends, before relaxing and in one cell of its face, in NbC, NbC at 2.2 Å", "V₃Sb ends, before relaxing and in one cell of its face, in V, V₂Sb at 1.2 Å, V at 2.4 Å"], "other_endings": ["in the same DFT with V₃Sb ending in V₂Sb, V at 1.2 Å, V₂Sb at 2.4 Å, which ranks 0.85 J/m² behind: contact potential +0.39 eV and work of separation 2.04 J/m², with a bare work function of 4.03 eV for V₃Sb and V–C nearest across (its joined cell's furthest atom, of C, moved 0.44 Å)"], "bonding": "shortest distance across 1.94 Å (V–C, the film's atom first); contacts within 1.17 times their covalent radii and 0.7 Å of both atoms' shortest: V–C 8.0 per nm² at 1.94–2.08 Å, Sb–Nb 2.0 per nm² at 3.04 Å, V–Nb 4.0 per nm² at 3.26 Å", "structure": {"cell_A": [[3.164, 6.329, 0.0], [-6.329, 3.164, 0.0], [0.0, 0.0, 38.4]], "symbols": "Nb C Nb C Nb C Nb C Nb C Nb C Nb C Nb C Nb C Nb C Nb C Nb C Nb C Nb C Nb C Nb C Nb C Nb C Nb C Nb C Nb C Nb C Nb C Nb C Nb C Nb C Nb C Nb C Nb C Nb C V V Sb V V V Sb V V V Sb V V V Sb V V V Sb V V V Sb V V V Sb V V V Sb V V V Sb V V V Sb V", "substrate_atoms": 60, "positions_from_the_learned_potential_A": [[-1.58, 4.75, 7.45], [-3.16, 3.16, 7.23], [-3.16, 3.16, 9.57], [-1.58, 4.75, 9.51], [-1.58, 4.75, 11.77], [-3.16, 3.16, 11.77], [-3.17, 3.18, 14.02], [-1.58, 4.75, 13.98], [-1.58, 4.74, 16.18], [-3.16, 3.17, 16.25], [-3.17, 3.22, 18.44], [-1.58, 4.75, 18.38], [-1.58, 7.91, 7.45], [-3.16, 6.33, 7.23], [-3.16, 6.33, 9.57], [-1.58, 7.91, 9.51], [-1.58, 7.91, 11.77], [-3.16, 6.33, 11.77], [-3.17, 6.34, 14.03], [-1.58, 7.91, 14.01], [-1.57, 7.94, 16.29], [-3.16, 6.33, 16.25], [-3.14, 6.29, 18.39], [-1.57, 7.91, 18.41], [-4.74, 4.75, 7.45], [-6.32, 3.16, 7.23], [-6.33, 3.16, 9.57], [-4.74, 4.75, 9.51], [-4.75, 4.75, 11.77], [-6.33, 3.16, 11.77], [-0.0, 0.0, 14.01], [-4.75, 4.74, 14.06], [-4.75, 4.74, 16.35], [-3.16, 9.49, 16.28], [0.0, 0.0, 18.48], [-4.74, 4.78, 18.66], [1.59, 4.75, 7.45], [0.0, 3.16, 7.23], [0.0, 3.16, 9.57], [1.58, 4.75, 9.51], [1.58, 4.75, 11.77], [0.0, 3.16, 11.77], [0.01, 3.16, 14.03], [1.58, 4.75, 14.06], [1.58, 4.76, 16.35], [0.01, 3.16, 16.25], [-0.02, 3.2, 18.39], [1.58, 4.72, 18.66], [-1.58, 1.58, 7.45], [0.0, 6.33, 7.23], [0.0, 6.33, 9.57], [-1.58, 1.58, 9.51], [-1.58, 1.58, 11.77], [0.0, 6.33, 11.77], [0.0, 6.32, 14.02], [-1.59, 1.58, 14.01], [-1.58, 1.56, 16.29], [-0.0, 6.33, 16.25], [0.01, 6.27, 18.44], [-1.59, 1.58, 18.41], [0.39, 6.67, 30.76], [1.15, 4.39, 30.76], [3.15, 6.32, 31.17], [-0.79, 2.37, 29.84], [1.98, 5.93, 28.6], [-5.14, 3.56, 28.62], [0.0, 7.91, 28.48], [-0.79, 2.37, 27.36], [0.41, 6.71, 26.14], [1.19, 4.37, 26.14], [-6.32, 3.16, 26.14], [-0.74, 2.39, 24.91], [1.94, 5.91, 23.78], [-5.1, 3.58, 23.77], [-3.16, 1.58, 23.84], [-0.85, 2.38, 22.56], [0.38, 6.6, 21.59], [1.41, 4.38, 20.69], [-6.33, 3.16, 21.43], [-1.58, 1.88, 20.32], [-4.36, 5.09, 30.76], [-3.6, 2.8, 30.76], [-1.6, 4.74, 31.17], [-2.38, 7.12, 29.84], [-2.77, 4.35, 28.6], [-0.39, 5.14, 28.62], [-4.75, 6.33, 28.48], [-2.37, 7.12, 27.36], [-4.34, 5.12, 26.14], [-3.56, 2.79, 26.14], [-1.57, 4.75, 26.14], [-2.42, 7.1, 24.9], [-2.76, 4.36, 23.7], [-0.39, 5.13, 23.7], [-4.74, 6.33, 23.53], [-2.31, 7.11, 22.56], [-4.58, 5.11, 20.69], [-3.54, 2.9, 21.59], [-1.58, 4.75, 21.13], [-1.58, 7.62, 20.32]], "relaxed_positions_A": [[-1.58, 4.75, 7.45], [-3.16, 3.16, 7.23], [-3.16, 3.16, 9.57], [-1.58, 4.75, 9.51], [-1.58, 4.75, 11.77], [-3.16, 3.16, 11.77], [-3.17, 3.16, 14.0], [-1.58, 4.75, 13.97], [-1.58, 4.75, 16.17], [-3.17, 3.17, 16.23], [-3.16, 3.23, 18.39], [-1.58, 4.75, 18.4], [-1.58, 7.91, 7.45], [-3.16, 6.33, 7.23], [-3.16, 6.33, 9.57], [-1.58, 7.91, 9.51], [-1.58, 7.91, 11.77], [-3.16, 6.33, 11.77], [-3.16, 6.33, 14.0], [-1.58, 7.91, 13.98], [-1.57, 7.92, 16.24], [-3.17, 6.33, 16.22], [-3.14, 6.29, 18.33], [-1.59, 7.9, 18.42], [-4.74, 4.75, 7.45], [-6.32, 3.16, 7.23], [-6.33, 3.16, 9.57], [-4.74, 4.75, 9.51], [-4.75, 4.75, 11.77], [-6.33, 3.16, 11.77], [0.0, 0.0, 14.0], [-4.75, 4.75, 14.01], [-4.76, 4.74, 16.25], [-3.16, 9.49, 16.27], [-0.0, -0.0, 18.45], [-4.73, 4.77, 18.62], [1.59, 4.75, 7.45], [0.0, 3.16, 7.23], [0.0, 3.16, 9.57], [1.58, 4.75, 9.51], [1.58, 4.75, 11.77], [0.0, 3.16, 11.77], [-0.0, 3.16, 14.0], [1.58, 4.75, 14.01], [1.6, 4.75, 16.25], [0.01, 3.16, 16.22], [-0.02, 3.2, 18.33], [1.57, 4.73, 18.62], [-1.58, 1.58, 7.45], [0.0, 6.33, 7.23], [0.0, 6.33, 9.57], [-1.58, 1.58, 9.51], [-1.58, 1.58, 11.77], [0.0, 6.33, 11.77], [0.0, 6.34, 14.0], [-1.58, 1.58, 13.98], [-1.6, 1.58, 16.24], [0.01, 6.33, 16.23], [-0.0, 6.26, 18.39], [-1.58, 1.59, 18.42], [0.39, 6.67, 30.86], [1.15, 4.39, 30.86], [3.14, 6.32, 31.27], [-0.8, 2.37, 29.94], [1.97, 5.93, 28.7], [-5.14, 3.56, 28.72], [-0.0, 7.91, 28.58], [-0.79, 2.37, 27.47], [0.41, 6.71, 26.24], [1.18, 4.37, 26.24], [-6.32, 3.16, 26.24], [-0.75, 2.39, 25.01], [1.92, 5.91, 23.86], [-5.09, 3.58, 23.86], [-3.16, 1.58, 23.92], [-0.87, 2.35, 22.64], [0.39, 6.62, 21.6], [1.4, 4.37, 20.67], [-6.33, 3.16, 21.48], [-1.53, 1.92, 20.33], [-4.36, 5.09, 30.86], [-3.6, 2.8, 30.86], [-1.6, 4.74, 31.27], [-2.38, 7.12, 29.94], [-2.77, 4.35, 28.7], [-0.39, 5.14, 28.72], [-4.75, 6.32, 28.58], [-2.38, 7.12, 27.47], [-4.34, 5.12, 26.24], [-3.56, 2.79, 26.24], [-1.58, 4.75, 26.24], [-2.41, 7.1, 25.01], [-2.79, 4.34, 23.83], [-0.37, 5.15, 23.83], [-4.75, 6.33, 23.61], [-2.29, 7.14, 22.64], [-4.57, 5.12, 20.66], [-3.55, 2.88, 21.6], [-1.58, 4.75, 21.34], [-1.64, 7.57, 20.33]], "largest_force_eV_per_A": 0.061}, "run_times": ["structure search with the learned potential PET-MAD and D3 (100 atoms): 253 s on 16 vCPUs (AMD EPYC).", "r²SCAN+rVV10 relaxation of a slab in our DFT code, 5 runs (40 to 100 atoms): 67 to 382 s each on 16 vCPUs (AMD EPYC, Intel Xeon).", "r²SCAN+rVV10 single point of a slab in our DFT code, 5 runs (40 to 100 atoms): 56 to 287 s each on 16 vCPUs (AMD EPYC)."]}